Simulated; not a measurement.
{"formula": "Ir4PtGa5", "space_group": "P4/mmm", "property": "orbital make-up of the electronic states", "method": {"name": "r²SCAN, with Löwdin's projections of the states", "program": "our DFT code", "known_error": "In our tests on 61 crystals, our DFT code and VASP agreed within 0.05 eV on a centre and 1 point on a share nine times in ten, but another choice of orbitals often changes a share by 10 to 60% of itself, and typically moves a centre by 0.1 eV, or by 0.3 for an early metal's d and 0.7 for a metal's p."}, "notes": ["Our DFT code projects the states on free atoms' orbitals, made orthogonal by Löwdin's method, and our own script averages over energy, so counts and shares are approximate.", "A shell's centre is the mean energy of the middle 80% of its filled states, over all its element's atoms, and its marks are the means around their 10% and 90% points. Its count includes its share of the bonds, so a formally empty shell has one too.", "Energies are from the Fermi level, and states are counted down to −12 eV, or −17 for Ga 4s and Ga 4p. A shell may have gaps between its marks, so its centre is a mean and needn't be a level. Weight in a distant band can pull a mark far out, and the centre too.", "Densities of states are of both spins, and are converged to about 5%, except beside narrow peaks and in dips. Those at the Fermi level are averaged over about 0.1 eV, so beside a steep edge they take in its tail.", "The rest of the states lies in shells that aren't named, such as most elements' outer s, or in no orbital, as between the atoms. Most metals' empty p shells aren't projected on, so their neighbours' counts and shares take in part of that weight.", "These states are calculated without spin–orbit coupling, which would split Ir 5d and Pt 5d."], "structure": {"cell": {"a": 2.914, "c": 16.587}, "sites": [["Ir", "2g", 0, 0, 0.2056], ["Ir", "2g", 0, 0, 0.4024], ["Pt", "1a", 0, 0, 0], ["Ga", "1d", 0.5, 0.5, 0.5], ["Ga", "2h", 0.5, 0.5, 0.1078], ["Ga", "2h", 0.5, 0.5, 0.3045]], "relaxed_in": "r²SCAN", "starting_structure": "a calculated one from the Alexandria database"}, "values": {"filled_shells": {"Ir 5d": {"electrons_per_atom": 8.1, "centre_eV": -3.3, "lower_mark_eV": -6.2, "upper_mark_eV": -1.3}, "Pt 5d": {"electrons_per_atom": 9.0, "centre_eV": -4.04, "lower_mark_eV": -6.4, "upper_mark_eV": -2.0}, "Ga 4s": {"electrons_per_atom": 1.0, "centre_eV": -8.42, "lower_mark_eV": -11.1, "upper_mark_eV": -4.0}, "Ga 4p": {"electrons_per_atom": 2.1, "centre_eV": -5.33, "lower_mark_eV": -9.6, "upper_mark_eV": -1.8}}, "states_at_the_fermi_level_per_eV_per_atom": 0.22, "mean_states_per_eV_per_atom_in_ranges_from_the_fermi_level": {"−1.5 to 0 eV": 0.41, "−0.3 to 0 eV": 0.21, "0 to 0.3 eV": 0.25, "0 to 1.5 eV": 0.36}, "shares_at_the_fermi_level_percent": {"Ir 5d": 45, "Ga 4p": 23, "Ga 4s": 14, "Pt 5d": 7, "the rest": 11}, "states_at_the_fermi_level_per_eV_per_atom_of_its_element": {"Ir 5d": 0.25, "Pt 5d": 0.15, "Ga 4s": 0.061, "Ga 4p": 0.1}}, "ground_state": {"method": "r²SCAN", "program": "our DFT code", "energy_above_hull_meV_per_atom": 43, "magnetic_order": "none"}, "notes_on_the_results": {"notes": ["Within 1.5 eV of the Fermi level the density of states, per eV and atom and averaged over about 0.1 eV, is highest (0.84) at the lower end of that range. Within 1.5 eV of the Fermi level it is lowest (0.21) at −0.20 eV."]}, "run_times": {"this_property": ["Our DFT code, r²SCAN single point with density of states (10 atoms, 432 k-points, 1,936-point k-mesh for the density of states): 16 s on 16 vCPUs (AMD EPYC)."]}}